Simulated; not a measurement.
{"formula": "CuZrTiO5", "space_group": "P2_12_12_1", "property": "a calculation that gave no result", "of": {"calculation": "magnetocrystalline anisotropy", "settings": {"functional": "r2SCAN", "self-consistent": true}}, "method": {"name": "magnetocrystalline anisotropy, for the crystal as relaxed in r²SCAN+U (U = 3 eV on Cu and 1.4 eV on Ti)", "program": "dft"}, "notes": ["The remaining notes are on the crystal's structure and ground state.", "In our tests on ten oxides and oxychlorides of divalent Cu, the gap in r²SCAN with a U missed measured ones by 0.4 eV on average, and was from 1.0 too narrow to 0.4 too wide.", "r²SCAN+U can choose the wrong magnetic order, or give one to a crystal that really has none."], "structure": {"cell": {"a": 3.599, "b": 6.717, "c": 14.69}, "sites": [["Cu", "4a", 0.001, 0.093, 0.2546], ["Zr", "4a", 0.0818, 0.1676, 0.9035], ["Ti", "4a", 0.099, 0.6486, 0.9256], ["O", "4a", 0.0773, 0.3378, 0.1885], ["O", "4a", 0.0861, 0.384, 0.0153], ["O", "4a", 0.0988, 0.8491, 0.0372], ["O", "4a", 0.1087, 0.4458, 0.8397], ["O", "4a", 0.1124, 0.8695, 0.8509]], "relaxed_in": "r²SCAN+U (U = 3 eV on Cu and 1.4 eV on Ti)", "starting_structure": "a measured one from the Crystallography Open Database"}, "ground_state": {"method": "r²SCAN+U", "program": "dft", "energy_above_hull_meV_per_atom": 24, "magnetic_order": "antiferromagnetic"}, "notes_on_the_results": {"notes": ["The anisotropy is not settled, since in a self-consistent run the spins cant by 34°, so that the order is no longer collinear. The finest k-mesh has 30 points, with a smearing of 0.05 eV."]}, "run_times": {"this_calculation": ["r²SCAN single point with force-theorem magnetic anisotropy, stopped by an error (32 atoms, 30 k-points, spin-polarised): 2.1 min on 16 vCPUs (AMD EPYC).", "r²SCAN single point (32 atoms, 30 k-points, spin-polarised): 55 s on 16 vCPUs (AMD EPYC).", "pymatgen, Ewald sums of magnetic dipoles: 1 s on 4 vCPUs (AMD EPYC).", "r²SCAN+SOC single point, 5 runs (32 atoms, 30 k-points): 2.0 to 31 min each on 16 vCPUs (AMD EPYC), summing to 45 min.", "Together these used 13 vCPU-hours."]}}